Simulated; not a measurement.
{"formula": "ZnInGaO4", "crystal": "ordered InGaZnO4", "space_group": "R3m", "property": "how much a point defect lowers the lattice thermal conductivity", "of": {"defect": "V on Ga's site", "site": "3a (0, 0, 0.4313)", "charge": 2, "unpaired_electrons": 0, "guest's_distance_from_that_site_in_r²SCAN_Å": 0.04, "masses_amu": {"V": 50.9, "Ga": 69.7}, "1e20_per_cm3_as_percent_of_the_atoms": 0.12}, "series": ["Defects on Ga's site in ordered InGaZnO4, at a charge of +2, as scatterers of heat", "V on Ga's site in ordered InGaZnO4, at each charge, as a scatterer of heat", "V on Ga's site in different crystals, at a charge of +2, as a scatterer of heat"], "method": {"programs": "VASP 6.6.1 for the forces, phono3py 4.13 for three-phonon scattering and the Boltzmann equation, FourPhonon 1.3 for four-phonon scattering, and our own scripts for the sum over the three lowest branches, isotope scattering (by Tamura's formula), relaxations, force constants and T-matrix", "steps": ["The defect's spin and starting structure were taken from a separate search of ours in VASP, among several structures. By that search's energies in r²SCAN, set against HSE06's band edges, this is its stable charge for Fermi levels from 0 to 1.7 eV above the valence-band top, in a gap of 3.03 eV.", "It was relaxed in r²SCAN in supercells of 63 and 175 sites, and from r²SCAN's structure in HSE06 and in PBEsol in 63, each at that method's own lattice constants, in a uniform background charge. Its distances and stretching constants are given for the large supercell in r²SCAN, and for the small one in the other two.", "In each of those, force constants were calculated for the guest and its first neighbours, and for any far-moved or spin-bearing atoms and their neighbours, by moves of ±0.02 Å, with symmetry used for equivalent atoms. In r²SCAN's small supercell that was done for the nearest 15 atoms, out to about the second neighbours, and every method takes the outer ones' part from there. HSE06 and PBEsol take the change from the small supercell to the large one from r²SCAN. Further out, to about 9 Å, the change in the force constants comes from the defect's strain and the pure crystal's third-order constants.", "Each phonon's rate of scattering is the T-matrix's, which holds to all orders for one defect in an endless crystal (after Mingo and others, 2010). It's averaged over the defect's orientations, multiplied by the concentration, and added to the phonon's other rates. A rate that is given for a frequency is a weighted mean over the phonons within about 12% of it, each scaled to it as the fourth power (or within about 20% and as the square, for the pure crystal's). So near a sharp resonance it can be far from the rate at that very frequency. Mass and bonds interfere, so their separate parts don't add up to the whole. A resonance here is a frequency at which one scattering channel's phase shift rises through an odd multiple of π/2, where that channel scatters as strongly as it can. It may be sharp or very broad, and is counted only if the shift goes on by at least 0.1π before it falls back. The shifts are found with the crystal's spectrum smoothed over about 0.2% of its highest frequency, so a resonance that needs a sharper feature of that spectrum, such as a flat band's edge, isn't counted. In 200 tests on coarser grids of frequencies and wavevectors, 96% gave the same result within 3%. In the others the lowest resonance moved by up to 60%, or was found on only one grid.", "The pure crystal was relaxed in each method, at 0 K and with no thermal expansion. HSE06's was relaxed in r²SCAN with the hybrid's change in the forces and stress added, as found in a supercell of 63 atoms.", "Its harmonic force constants come from moving each atom by ±0.02 Å, in r²SCAN in a supercell of 224 atoms. HSE06's and PBEsol's are those, plus the method's own difference from r²SCAN in 63 atoms. Each supercell has one k-point, away from Γ, and a cutoff of 420 eV. The dipoles' long-range part has VASP's Born charges in PBEsol, and the electronic permittivity in r²SCAN from our DFT code. It's multiplied by 1.07 in HSE06 and 0.89 in PBEsol, as fitted to their distant force constants.", "Its third- and fourth-order constants were fitted to the forces in small, randomly shaken supercells, in r²SCAN and in PBEsol. HSE06 has no fit of its own. It takes r²SCAN's, with the third order multiplied by 0.97, the ratio of the two methods' cubic forces in one shaken supercell.", "The conductivity is the lattice's alone, with three-phonon, four-phonon and natural isotope scattering, and is a mean over directions unless one is named. Relaxation times were summed over a mesh of 4,761 wavevectors, except in the three lowest branches, which our own script summed over 6,000 distinct ones that crowd towards Γ. There the three- and four-phonon rates are interpolated, with the three-phonon ones near Γ calculated on meshes two and four times as fine. For longer waves than were calculated, both are taken to fall as the square of the frequency. What the full solution of the Boltzmann equation adds to the relaxation times' result was taken from a mesh of 729 wavevectors, and the tunnelling between branches was added."], "known_error": "This method missed our pass mark against measurements at 300 K. For 11 impurities that give few free carriers, r²SCAN's added thermal resistivity is typically off by a factor of 1.6, either way, where the mark was 1.5. The worst three are off by 2.5 to 3, and the conductivity itself typically by 22%. Of 21 pairs of their samples that differ clearly, 15 are in the right order. A twelfth impurity gave no result. No oxide is in that check. It's much worse for dopants that give free carriers. For five in Si, 3C-SiC and GaN, the measured added resistivity is typically four times r²SCAN's, and can be far more, probably because the carriers' own scattering is left out. So these values aren't those of a crystal with that many free carriers. The change in the force constants is cut off beyond the nearest atoms, in every method alike. Against r²SCAN's own forces for a frozen sound wave, on ten dopants, that put the bonds' part of the scattering off by about 10% in the middle of the acoustic band, and by a typical factor of 1.5 (2.7 at worst) at the lowest frequencies tested, either way. Against published calculations of 12 defects, r²SCAN's added resistivity is within 40% for nine. For three shallow dopants it's about two to four times smaller than theirs, which we haven't explained."}, "results": {"r²SCAN": {"mean_conductivity_at_300_K_without_free_carriers_W_per_m_K": {"pure": 24.6, "1e17 per cm³": 24.6, "1e18 per cm³": 24.6, "1e19 per cm³": 24.4, "1e20 per cm³": 22.6, "1e21 per cm³": 15.8}, "defects_per_cm3_that_lower_it_by": {"a tenth": 1.2e+20, "half": "over 1e21"}, "with_1e20_defects_per_cm3": {"fall_at_300_K_percent": 8.5, "added_thermal_resistivity_at_300_K_m_K_per_kW": 3.8, "conductivity_at_300_K_with_part_of_the_scattering_W_per_m_K": {"the change of mass alone": 24.5, "the change of the bonds alone": 22.5}, "other_conductivities_W_per_m_K": {"across c, at 300 K": {"pure": 27.8, "with_defects": 25.2}, "along c, at 300 K": {"pure": 18.2, "with_defects": 17.3}, "at 200 K": {"pure": 43.5, "with_defects": 37.8}, "at 400 K": {"pure": 17.2, "with_defects": 16.1}, "at 600 K": {"pure": 10.6, "with_defects": 10.2}, "with boundaries that limit free paths to 20 nm, at 300 K": {"pure": 5.76, "with_defects": 5.22}, "with boundaries that limit free paths to 100 nm, at 300 K": {"pure": 10.4, "with_defects": 9.24}, "with boundaries that limit free paths to 1000 nm, at 300 K": {"pure": 17.0, "with_defects": 15.2}}, "below_which_half_of_the_heat_is_carried_by_relaxation_times_at_300_K": {"frequency_THz": {"pure": 1.7}, "free_path_nm": {"pure": 180}}, "mean_scattering_rates_of_phonons_at_300_K_per_ns": {"0.5 THz": {"by_the_defects": 0.0092, "by_their_mass_alone": 0.00043, "by_their_bonds_alone": 0.0089, "in_the_pure_crystal": 1.8}, "1 THz": {"by_the_defects": 0.13, "by_their_mass_alone": 0.0068, "by_their_bonds_alone": 0.13, "in_the_pure_crystal": 8.0}, "1.5 THz": {"by_the_defects": 0.64, "by_their_mass_alone": 0.039, "by_their_bonds_alone": 0.66, "in_the_pure_crystal": 21}, "2 THz": {"by_the_defects": 2.2, "by_their_mass_alone": 0.098, "by_their_bonds_alone": 2.3, "in_the_pure_crystal": 37}, "3 THz": {"by_the_defects": 30, "by_their_mass_alone": 0.18, "by_their_bonds_alone": 31, "in_the_pure_crystal": 130}, "4 THz": {"by_the_defects": 39, "by_their_mass_alone": 0.84, "by_their_bonds_alone": 44, "in_the_pure_crystal": 170}}}, "lowest_resonance": {"frequency_THz": 5.0}, "the_guest's_neighbours": [{"to": "3 O", "distance_Å": 1.78, "stretching_constant_eV_per_Å2": 16.3}, {"to": "1 O", "stretching_constant_eV_per_Å2": 6.0}, {"to": "1 O", "distance_Å": 1.93, "stretching_constant_eV_per_Å2": 3.7}], "Ga's_neighbours_in_the_pure_crystal": [{"to": "3 O", "distance_Å": 1.92, "stretching_constant_eV_per_Å2": 7.7}, {"to": "1 O", "distance_Å": 1.95, "stretching_constant_eV_per_Å2": 5.6}, {"to": "1 O", "distance_Å": 1.97, "stretching_constant_eV_per_Å2": 5.3}], "principal_stiffnesses_against_moving_that_atom_alone_eV_per_Å2": {"V": [22.3, 40.7, 40.7], "Ga in the pure crystal": [17.6, 20.7, 20.7]}}, "HSE06": {"mean_conductivity_at_300_K_without_free_carriers_W_per_m_K": {"pure": 25.5, "1e17 per cm³": 25.5, "1e18 per cm³": 25.5, "1e19 per cm³": 25.2, "1e20 per cm³": 22.9, "1e21 per cm³": 15.3}, "defects_per_cm3_that_lower_it_by": {"a tenth": 9.7e+19, "half": "over 1e21"}, "with_1e20_defects_per_cm3": {"fall_at_300_K_percent": 10, "added_thermal_resistivity_at_300_K_m_K_per_kW": 4.5, "conductivity_at_300_K_with_part_of_the_scattering_W_per_m_K": {"the change of mass alone": 25.3, "the change of the bonds alone": 22.8}, "other_conductivities_W_per_m_K": {"across c, at 300 K": {"pure": 28.7, "with_defects": 25.4}, "along c, at 300 K": {"pure": 19.1, "with_defects": 17.9}, "at 200 K": {"pure": 44.8, "with_defects": 37.8}, "at 400 K": {"pure": 17.8, "with_defects": 16.4}, "at 600 K": {"pure": 11.0, "with_defects": 10.5}, "with boundaries that limit free paths to 20 nm, at 300 K": {"pure": 5.88, "with_defects": 5.23}, "with boundaries that limit free paths to 100 nm, at 300 K": {"pure": 10.7, "with_defects": 9.28}, "with boundaries that limit free paths to 1000 nm, at 300 K": {"pure": 17.4, "with_defects": 15.2}}, "below_which_half_of_the_heat_is_carried_by_relaxation_times_at_300_K": {"frequency_THz": {"pure": 1.7}, "free_path_nm": {"pure": 180}}, "mean_scattering_rates_of_phonons_at_300_K_per_ns": {"0.5 THz": {"by_the_defects": 0.012, "by_their_mass_alone": 0.0004, "by_their_bonds_alone": 0.012, "in_the_pure_crystal": 1.7}, "1 THz": {"by_the_defects": 0.17, "by_their_mass_alone": 0.0063, "by_their_bonds_alone": 0.17, "in_the_pure_crystal": 8.2}, "1.5 THz": {"by_the_defects": 0.79, "by_their_mass_alone": 0.036, "by_their_bonds_alone": 0.81, "in_the_pure_crystal": 20}, "2 THz": {"by_the_defects": 2.6, "by_their_mass_alone": 0.092, "by_their_bonds_alone": 2.8, "in_the_pure_crystal": 35}, "3 THz": {"by_the_defects": 33, "by_their_mass_alone": 0.14, "by_their_bonds_alone": 34, "in_the_pure_crystal": 120}, "4 THz": {"by_the_defects": 43, "by_their_mass_alone": 0.84, "by_their_bonds_alone": 49, "in_the_pure_crystal": 170}}}, "lowest_resonance": {"frequency_THz": 4.9}, "the_guest's_neighbours": [{"to": "3 O", "distance_Å": 1.76, "stretching_constant_eV_per_Å2": 17.1}, {"to": "1 O"}, {"to": "1 O", "distance_Å": 1.93, "stretching_constant_eV_per_Å2": 2.4}], "Ga's_neighbours_in_the_pure_crystal": [{"to": "3 O", "distance_Å": 1.91, "stretching_constant_eV_per_Å2": 7.0}, {"to": "2 O", "distance_Å": 1.96, "stretching_constant_eV_per_Å2": 4.8}], "principal_stiffnesses_against_moving_that_atom_alone_eV_per_Å2": {"V": [21.0, 43.6, 43.6], "Ga in the pure crystal": [17.0, 20.2, 20.2]}}, "PBEsol": {"mean_conductivity_at_300_K_without_free_carriers_W_per_m_K": {"pure": 23.3, "1e17 per cm³": 23.3, "1e18 per cm³": 23.3, "1e19 per cm³": 23.1, "1e20 per cm³": 21.3, "1e21 per cm³": 14.9}, "defects_per_cm3_that_lower_it_by": {"a tenth": 1.2e+20, "half": "over 1e21"}, "with_1e20_defects_per_cm3": {"fall_at_300_K_percent": 8.6, "added_thermal_resistivity_at_300_K_m_K_per_kW": 4.0, "conductivity_at_300_K_with_part_of_the_scattering_W_per_m_K": {"the change of mass alone": 23.2, "the change of the bonds alone": 21.3}, "other_conductivities_W_per_m_K": {"across c, at 300 K": {"pure": 26.2, "with_defects": 23.7}, "along c, at 300 K": {"pure": 17.5, "with_defects": 16.6}, "at 200 K": {"pure": 41.0, "with_defects": 35.6}, "at 400 K": {"pure": 16.3, "with_defects": 15.3}, "at 600 K": {"pure": 10.2, "with_defects": 9.77}, "with boundaries that limit free paths to 20 nm, at 300 K": {"pure": 5.48, "with_defects": 4.94}, "with boundaries that limit free paths to 100 nm, at 300 K": {"pure": 9.81, "with_defects": 8.71}, "with boundaries that limit free paths to 1000 nm, at 300 K": {"pure": 16.0, "with_defects": 14.3}}, "below_which_half_of_the_heat_is_carried_by_relaxation_times_at_300_K": {"frequency_THz": {"pure": 1.6}, "free_path_nm": {"pure": 190}}, "mean_scattering_rates_of_phonons_at_300_K_per_ns": {"0.5 THz": {"by_the_defects": 0.011, "by_their_mass_alone": 0.00046, "by_their_bonds_alone": 0.011, "in_the_pure_crystal": 1.9}, "1 THz": {"by_the_defects": 0.16, "by_their_mass_alone": 0.0074, "by_their_bonds_alone": 0.16, "in_the_pure_crystal": 8.4}, "1.5 THz": {"by_the_defects": 0.75, "by_their_mass_alone": 0.042, "by_their_bonds_alone": 0.76, "in_the_pure_crystal": 22}, "2 THz": {"by_the_defects": 2.7, "by_their_mass_alone": 0.1, "by_their_bonds_alone": 2.9, "in_the_pure_crystal": 40}, "3 THz": {"by_the_defects": 27, "by_their_mass_alone": 0.24, "by_their_bonds_alone": 28, "in_the_pure_crystal": 120}, "4 THz": {"by_the_defects": 48, "by_their_mass_alone": 1.4, "by_their_bonds_alone": 54, "in_the_pure_crystal": 190}}}, "lowest_resonance": {"frequency_THz": 4.8}, "the_guest's_neighbours": [{"to": "3 O", "distance_Å": 1.78, "stretching_constant_eV_per_Å2": 16.1}, {"to": "1 O"}, {"to": "1 O", "distance_Å": 1.94, "stretching_constant_eV_per_Å2": 3.0}], "Ga's_neighbours_in_the_pure_crystal": [{"to": "3 O", "distance_Å": 1.91, "stretching_constant_eV_per_Å2": 6.9}, {"to": "1 O", "distance_Å": 1.96, "stretching_constant_eV_per_Å2": 5.1}, {"to": "1 O", "distance_Å": 1.97, "stretching_constant_eV_per_Å2": 4.8}], "principal_stiffnesses_against_moving_that_atom_alone_eV_per_Å2": {"V": [20.4, 39.5, 39.6], "Ga in the pure crystal": [16.3, 19.0, 19.0]}}}, "structure": {"host": {"cell_in_Å": {"r²SCAN": {"a": 3.317, "c": 25.809}, "HSE06": {"a": 3.313, "c": 25.837}, "PBEsol": {"a": 3.317, "c": 25.791}}, "sites_in_r²SCAN": [["Zn", "3a", 0.0, 0.0, -0.0004], ["In", "3a", 0.0, 0.0, 0.2153], ["Ga", "3a", 0.0, 0.0, 0.4313], ["O", "3a", 0.0, 0.0, 0.0973], ["O", "3a", 0.0, 0.0, 0.3548], ["O", "3a", 0.0, 0.0, 0.507], ["O", "3a", 0.0, 0.0, 0.9232]], "starting_structure": "a calculated one from the Materials Project"}, "the_guest's_place_in_r²SCAN_as_fractions_of_the_cell": [0.0, 0.0, 0.433], "nearby_atoms_in_r²SCAN_in_Å_from_the_guest_with_x_along_a_and_y_in_the_plane_of_a_and_b": [["V", 0.0, 0.0, 0.0], ["O", -1.54, 0.89, -0.03], ["O", 0.0, -1.78, -0.03], ["O", 1.54, 0.89, -0.03], ["O", 0.0, 0.0, 1.88], ["O", 0.0, 0.0, -1.93], ["Zn", -1.67, 0.97, -2.63], ["Zn", 0.0, -1.93, -2.63], ["Zn", 1.67, 0.97, -2.63], ["Ga", 1.71, -2.9, -0.02], ["Ga", 1.65, 2.93, -0.02], ["Ga", -1.65, 2.93, -0.02], ["Ga", 3.36, -0.03, -0.02], ["Ga", -3.36, -0.03, -0.02], ["Ga", -1.71, -2.9, -0.02]]}, "notes": {"on all the methods": ["These values are for this defect alone, spread at random, with no clusters or precipitates. The higher concentrations may be far more than the crystal can dissolve.", "A charged defect comes with free carriers or with other defects that balance its charge, and their own scattering is left out, as is any heat that carriers conduct. For a shallow dopant, the free carriers can scatter more than the dopant does.", "The charge's pull on the ions is included only within the supercell. In 16 tests in r²SCAN, carrying it on to 11 Å by Coulomb's law typically raised the added resistivity by about 10% (from −4 to +21%), so it's probably a little low here, unless other charges screen that pull. The rates at the lowest frequencies typically rose by half, and at most nearly threefold, while some others fell. In 56 more tests it moved the lowest resonance by over 10% in about a tenth, and at most by a factor of two.", "In r²SCAN the defect has less symmetry in the small supercell than in the large one. So where HSE06 and PBEsol split neighbours or stiffnesses that are alike in r²SCAN, that's probably their small supercell's doing.", "Spin–orbit coupling is left out.", "In r²SCAN, the added resistivity at 1e20 per cm³ changes by 0.1% without the finest mesh of wavevectors, by relaxation times, and by 9.2% if the second neighbours' own force constants come from the strain alone.", "The real material's atoms are disordered, which scatters phonons strongly. This ordered model conducts much better, so a defect lowers its conductivity by a larger share.", "The pure crystal's own force constants and scattering rates were calculated once beforehand, in 1,491 core-hours, which the runs below leave out.", "VASP prints its BRMIX warning once in a charged cell's first, rough run, since that starts from neutral atoms' density. That one is harmless."]}, "run_times": ["r²SCAN relaxation in VASP (63 atoms): 753 s on 16 vCPUs (Intel Xeon).", "r²SCAN force constants in VASP, 2 runs (63 atoms): 2,768 to 3,511 s each on 16 vCPUs (AMD EPYC).", "the change in the force constants, and the supercell's stability, 4 runs: 1 to 3 s each on 4 vCPUs (AMD EPYC, Intel Xeon).", "r²SCAN relaxation in VASP, 2 runs (175 atoms): 675 to 3,116 s each on 32 vCPUs (AMD EPYC).", "r²SCAN force constants in VASP, 4 runs (175 atoms): 1,972 to 2,853 s each on 32 vCPUs (AMD EPYC, Intel Xeon).", "the T-matrix, and the Boltzmann equation in phono3py, 3 runs: 192 to 275 s each on 16 vCPUs (AMD EPYC, Intel Xeon).", "the scattering's phase shifts, for any resonances, 3 runs: 75 to 98 s each on 16 vCPUs (AMD EPYC).", "HSE06 relaxation in VASP (63 atoms): 1,342 s on 16 vCPUs (AMD EPYC).", "HSE06 force constants in VASP, 5 runs (63 atoms): 2,393 to 2,529 s each on 16 vCPUs (AMD EPYC, Intel Xeon).", "PBEsol relaxation in VASP (63 atoms): 197 s on 16 vCPUs (Intel Xeon).", "PBEsol force constants in VASP (63 atoms): 2,218 s on 16 vCPUs (AMD EPYC)."]}